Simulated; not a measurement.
{"formula": "CuTa2O6", "space_group": "P4_2/mnm", "property": "phonon spectrum", "method": {"name": "harmonic phonons by finite displacements in r²SCAN", "program": "Our DFT code for the forces and phonopy 4.13 for the interpolation, with our own scripts for the force constants and sums", "known_error": "In our tests of r²SCAN, 11 of 136 crystals with a measured structure had an imaginary mode, and in 7 crystals whose lowest mode was at 20i to 73i cm⁻¹, VASP's lay within 9 cm⁻¹ of it."}, "notes": ["The force constants are from frozen waves at 8 distinct wavevectors, on a superlattice that is at least 9 Å across. One 10.5 Å across wasn't run, since it might have passed our limits on one calculation's memory, time or number of runs.", "Its magnetic state has less symmetry than its space group, as has any distortion that comes with it, which can split modes, and where it makes two kinds of one named point, the softer is listed.", "The LO–TO splitting is from Born charges and ε∞ found by perturbation theory in our DFT code with PBEsol+U, on the crystal as relaxed in PBEsol+U, with a U of 7 eV on Cu, so the longitudinal modes and the highest frequency are less sure than the rest.", "The zone's boundary is listed only where a wave doubles the cell.", "The dispersion's lines are in the reciprocal axes of the conventional cell, and run from Γ up to the wave that doubles the primitive cell. A point with * is interpolated, which is least sure for the lowest branches, and can make a real mode imaginary. At ζ = 0 the longitudinal modes have their shift for that direction. On a superlattice under 10 Å across, a low mode with * can be off by half or more, as one was in our test of HfVGe. The moments make some equivalent directions unlike. Each line is only one of those, and its indices don't say which.", "A negative frequency is an imaginary one.", "The values leave out spin–orbit coupling.", "The remaining notes are on the crystal's structure and ground state.", "A real form can lie above another if it is made at high pressure or temperature. DFT can also misrank two forms, as r²SCAN puts rutile above anatase, and hcp Co above bcc.", "r²SCAN can choose the wrong magnetic order, or give one to a crystal that really has none."], "caution": "Some of these results are doubtful; see the notes after them.", "structure": {"cell": {"a": 4.696, "c": 9.267}, "sites": [["Cu", "2a", 0, 0, 0], ["Ta", "4e", 0, 0, 0.3316], ["O", "4f", 0.3054, 0.3054, 0], ["O", "8j", 0.2952, 0.2952, 0.3212]], "relaxed_in": "r²SCAN", "starting_structure": "a calculated one from the Materials Project"}, "values": {"has_imaginary_modes": true, "most_imaginary_frequency_cm-1": -256, "most_imaginary_at": "A", "highest_frequency_cm-1": 911, "optical_frequencies_at_gamma_cm-1": [-236, -236, 34, 34, 105, 105, 124, 126, 166, 166, 182, 197, 197, 200, 201, 201, 221, 221, 227, 229, 229, 252, 268, 294, 294, 311, 311, 332, 407, 409, 419, 419, 433, 439, 439, 450, 450, 461, 509, 541, 562, 562, 564, 564, 641, 642, 651, 660, 665, 884, 911], "frequencies_at_zone_boundary_cm-1": {"A": [-256, -256, 32, 32, 62, 62, 95, 95, 120, 120, 146, 146, 176, 176, 178, 178, 220, 220, 245, 245, 254, 254, 261, 261, 304, 304, 325, 325, 348, 348, 360, 360, 378, 378, 399, 399, 410, 410, 455, 455, 478, 478, 496, 496, 548, 548, 569, 569, 640, 640, 837, 837, 848, 848], "M": [-256, -256, 29, 29, 59, 59, 91, 91, 97, 97, 155, 155, 184, 184, 209, 209, 218, 218, 222, 222, 261, 261, 276, 276, 304, 304, 325, 325, 327, 327, 336, 336, 348, 348, 430, 430, 436, 436, 450, 450, 468, 468, 497, 497, 559, 559, 560, 560, 640, 640, 834, 834, 851, 851], "Z": [-233, -233, 31, 31, 69, 69, 92, 92, 111, 111, 148, 148, 163, 163, 166, 166, 173, 173, 219, 219, 238, 238, 245, 245, 288, 288, 295, 295, 311, 311, 419, 419, 423, 423, 435, 435, 444, 444, 447, 447, 512, 512, 555, 555, 569, 569, 639, 639, 652, 652, 662, 662, 906, 906], "R": [-208, -208, 57, 57, 84, 84, 110, 110, 131, 131, 137, 137, 145, 145, 185, 185, 208, 208, 220, 220, 237, 237, 266, 266, 273, 273, 288, 288, 358, 358, 369, 369, 387, 387, 404, 404, 444, 444, 486, 486, 498, 498, 550, 550, 586, 586, 624, 624, 630, 630, 821, 821, 841, 841], "X": [-200, -198, 50, 50, 101, 101, 114, 114, 118, 118, 132, 132, 133, 133, 173, 173, 221, 221, 228, 228, 252, 252, 253, 253, 274, 274, 297, 298, 346, 346, 375, 376, 382, 382, 393, 393, 458, 458, 459, 459, 518, 518, 546, 548, 594, 595, 611, 612, 636, 637, 817, 817, 846, 846]}, "dispersion_cm-1": {"(ζ, 0, 0)": {"ζ = 0": [-236, -236, 0, 0, 0, 34, 34, 105, 105, 124, 126, 166, 174, 182, 197, 200, 201, 201, 220, 221, 221, 227, 229, 252, 268, 294, 294, 308, 311, 332, 344, 407, 409, 419, 421, 433, 439, 439, 450, 461, 503, 509, 541, 562, 564, 564, 641, 642, 651, 660, 665, 775, 884, 911], "ζ = 1/4*": [-223, -187, 42, 57, 61, 77, 94, 95, 107, 122, 142, 147, 149, 150, 172, 202, 206, 214, 221, 223, 239, 242, 244, 257, 268, 278, 299, 307, 312, 323, 360, 395, 398, 408, 411, 415, 448, 453, 454, 457, 517, 521, 530, 534, 575, 578, 623, 641, 643, 653, 731, 800, 869, 891], "ζ = 1/2": [-200, -198, 50, 50, 101, 101, 114, 114, 118, 118, 132, 132, 133, 133, 173, 173, 221, 221, 228, 228, 252, 252, 253, 253, 274, 274, 297, 298, 346, 346, 375, 376, 382, 382, 393, 393, 458, 458, 459, 459, 518, 518, 546, 548, 594, 595, 611, 612, 636, 637, 817, 817, 846, 846]}, "(ζ, ζ, 0)": {"ζ = 0": [-236, -236, 0, 0, 0, 34, 34, 105, 105, 124, 126, 166, 174, 182, 197, 200, 201, 201, 220, 221, 221, 227, 229, 252, 268, 294, 294, 308, 311, 332, 344, 407, 409, 419, 421, 433, 439, 439, 450, 461, 503, 509, 541, 562, 564, 564, 641, 642, 651, 660, 665, 775, 884, 911], "ζ = 1/4*": [-230, -192, 36, 51, 65, 76, 97, 105, 114, 120, 124, 138, 145, 168, 181, 204, 212, 228, 230, 231, 243, 245, 251, 262, 266, 294, 295, 300, 309, 330, 343, 386, 392, 396, 399, 430, 438, 442, 462, 467, 489, 506, 527, 555, 564, 566, 584, 615, 636, 649, 773, 827, 863, 881], "ζ = 1/2": [-256, -256, 29, 29, 59, 59, 91, 91, 97, 97, 155, 155, 184, 184, 209, 209, 218, 218, 222, 222, 261, 261, 276, 276, 304, 304, 325, 325, 327, 327, 336, 336, 348, 348, 430, 430, 436, 436, 450, 450, 468, 468, 497, 497, 559, 559, 560, 560, 640, 640, 834, 834, 851, 851]}, "(0, 0, ζ)": {"ζ = 0": [-236, -236, 0, 0, 0, 34, 34, 105, 105, 124, 126, 166, 166, 182, 197, 197, 200, 201, 201, 221, 221, 227, 229, 229, 252, 294, 294, 311, 311, 332, 407, 409, 419, 419, 433, 439, 439, 450, 450, 461, 509, 514, 562, 562, 564, 564, 641, 642, 651, 653, 660, 665, 901, 911], "ζ = 1/4*": [-235, -234, 26, 26, 46, 46, 59, 102, 102, 130, 131, 164, 164, 169, 176, 176, 176, 199, 217, 217, 231, 231, 236, 241, 267, 291, 291, 311, 311, 321, 413, 417, 419, 419, 430, 441, 441, 449, 449, 453, 510, 513, 558, 558, 568, 568, 640, 640, 651, 653, 660, 664, 903, 910], "ζ = 1/2": [-233, -233, 31, 31, 69, 69, 92, 92, 111, 111, 148, 148, 163, 163, 166, 166, 173, 173, 219, 219, 238, 238, 245, 245, 288, 288, 295, 295, 311, 311, 419, 419, 423, 423, 435, 435, 444, 444, 447, 447, 512, 512, 555, 555, 569, 569, 639, 639, 652, 652, 662, 662, 906, 906]}}, "density_of_states": {"bin_width_cm-1": 50, "percent_of_modes": [2, 8, 9, 7, 10, 11, 5, 7, 8, 6, 5, 6, 5, 1, 0, 1, 3, 3, 0], "percent_imaginary": 3.7}, "mean_frequency_cm-1": null, "zero_point_energy_meV_per_atom": null, "vibrational_entropy_J_per_K_mol_atoms": null, "isochoric_heat_capacity_J_per_K_mol_atoms": null}, "ground_state": {"method": "r²SCAN", "program": "our DFT code", "energy_above_hull_meV_per_atom": 43, "magnetic_order": "antiferromagnetic"}, "notes_on_the_results": {"notes": ["There are imaginary modes at 8 of the 8 wavevectors that were calculated. The lowest calculated mode is 256i cm⁻¹ at A. It has 99% of its kinetic energy on O. O moves furthest. So the crystal, as calculated, would distort at 0 K.", "The optical frequencies at Γ are without the shift of the longitudinal modes, which takes none above the highest.", "The sums over the modes don't count as values, since they need every mode to be real. With every imaginary mode, which is 3.7% of all, taken as a real one of the same size, the sums over the zone give a mean frequency of 351 cm⁻¹, a zero-point energy of 65.3 meV per atom, and at 298 K an entropy of 20.6 and a heat capacity of 19.2 J/(K·mol of atoms).", "The forces are those of its calculated antiferromagnetic order at 0 K.", "The remaining notes are on the crystal's structure and ground state.", "Another structure of this formula, one from OQMD in space group Pmmm, lies 41 meV per atom below the crystal.", "Without a U, the gap in r²SCAN of a compound with moments on an open d shell can be several times too narrow."]}, "run_times": {"this_property": ["Our DFT code, r²SCAN single point, 132 runs (spin-polarised): from 67 s (36 atoms, 192 k-points) to 17 min (72 atoms, 96 k-points) on 16 vCPUs, summing to 6.9 h.", "Our DFT code, PBEsol+U single point, 2 runs (36 atoms, 24 k-points, spin-polarised): 29 to 36 s each on 4 vCPUs (AMD EPYC).", "Our DFT code, PBEsol+U single point (36 atoms, 90 k-points, spin-polarised): 22 s on 16 vCPUs (AMD EPYC).", "Our DFT code, PBEsol+U search for the lowest filling of the orbitals (36 atoms, 12 k-points, spin-polarised, light settings): 3.6 min on 4 vCPUs (AMD EPYC).", "Our DFT code, PBEsol+U relaxation (36 atoms, 24 k-points, spin-polarised, 5 steps): 22 s on 16 vCPUs (AMD EPYC).", "Our DFT code, PBEsol+U single point with band energies, 2 runs (36 atoms, 90 k-points, spin-polarised): 39 s (bands at 14 k-points) and 45 s (bands at 53 k-points) on 16 vCPUs (AMD EPYC).", "Our DFT code, PBEsol+U DFPT permittivity and Born charges with their ground state (36 atoms, 60 k-points, 240-point k-mesh for the field's response in a reduced basis, spin-polarised): 9.5 min on 32 vCPUs (AMD EPYC).", "phonopy, phonon spectrum and thermal properties from given force constants (18 atoms): 8 s on 4 vCPUs (Intel Xeon).", "phonopy, phonon density of states from given force constants (18 atoms): 3 s on 4 vCPUs (AMD EPYC).", "phonopy, phonon dispersion from given force constants (18 atoms): 2 s on 4 vCPUs (AMD EPYC).", "Together these used 116 vCPU-hours."]}}